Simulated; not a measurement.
{"formula": "Ta5W11", "space_group": "Pm", "property": "Bader charges", "method": {"name": "r²SCAN, with Bader's analysis of the density", "program": "our DFT code", "known_error": "In our tests on over 100 crystals, our DFT code's and VASP's mean charges of an element differed by 0.01 e in the median, and by about 0.3 e at most, in perchlorates, where our DFT code's match a calculation with all the electrons."}, "notes": ["Sites are numbered by element in the order of the structure's list, and are given only where an element's atoms differ by 0.05 e or more.", "A Bader charge is not an oxidation state: in a salt it's usually smaller, and in an alloy it also counts how the atoms share the space.", "Our own script averages the atoms' charges, and gives any maximum of the density on a bond between two like atoms of a non-metal or metalloid to those atoms.", "Electrons between the atoms, as in an electride, count as an atom's unless the density has a maximum there.", "The values leave out spin–orbit coupling."], "values": {"mean_charges_e": {"Ta": 0.6, "W": -0.27}, "charges_of_unlike_sites_e": {"Ta1": 0.61, "Ta2": 0.64, "Ta3": 0.66, "Ta4": 0.54, "W1": -0.24, "W2": -0.3, "W3": -0.2, "W4": -0.24, "W5": -0.3, "W6": -0.32, "W7": -0.22, "W8": -0.32}, "mean_basin_volumes_Å3": {"Ta": 14.8, "W": 17.2}}, "structure": {"cell": {"a": 6.409, "b": 6.396, "c": 6.409, "beta": 90.05}, "sites": [["Ta", "1a", 0, 0, 0], ["Ta", "1a", 0.0006, 0, 0.4942], ["Ta", "1b", 0.4932, 0.5, 0.001], ["Ta", "2c", 0.7455, 0.2514, 0.7461], ["W", "1a", 0.4951, 0, 0.495], ["W", "1a", 0.4949, 0, 0.9997], ["W", "1b", 0.494, 0.5, 0.4952], ["W", "1b", 0.999, 0.5, 0.495], ["W", "1b", 0.9986, 0.5, 0.9997], ["W", "2c", 0.2482, 0.2512, 0.7466], ["W", "2c", 0.2486, 0.2514, 0.2492], ["W", "2c", 0.746, 0.2512, 0.2486]], "relaxed_in": "r²SCAN", "starting_structure": "a calculated one from the Alexandria database"}, "ground_state": {"method": "r²SCAN", "program": "our DFT code", "energy_above_hull_meV_per_atom": 26, "magnetic_order": "none"}, "run_times": {"this_property": ["Our DFT code, r²SCAN single point with Bader charges (16 atoms, 320 k-points): 57 s on 16 vCPUs (Intel Xeon)."]}}